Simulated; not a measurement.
{"formula": "SnSiS3", "space_group": "P2_1/c", "property": "one free layer's structure and bands, and the energy to peel it off the crystal", "method": {"name": "r²SCAN+rVV10, with HSE06 for the gap that is marked so", "program": "dft", "known_error": "In our tests its exfoliation energies lay within the wide scatter of measurements for three crystals and 35% under the one measurement for a fourth, the gaps of 11 monolayers were on average a fifth narrower than tunnelling spectra give on a substrate (which itself narrows them), and the ionisation energies of three dichalcogenides were within 0.15 eV of the usual values on a substrate, so that with the narrow gaps their affinities came out 0.4 to 0.6 eV too large, while wide-gap BN's ionisation energy was 1.5 eV too small. Those tests were all without HSE06."}, "notes": ["X lies along the layer's a, and Y along its b.", "The layer's other figures leave out spin–orbit coupling.", "The layer was relaxed with about 14 Å of vacuum between its images, keeping its symmetry, and wasn't tested for distortions or unstable vibrations. Its cell is converged to about 0.3% by its stress, with any steps made between relaxations in fixed cells.", "The space group and the ground state are the bulk crystal's, as are the sizes of the errors in the later notes, though their warnings about the method hold for the layer too.", "The remaining notes are on the crystal's structure and ground state.", "The gap in r²SCAN+rVV10 is typically 20 to 30% too narrow, by our tests."], "caution": "Some of these results are doubtful; see the notes after them.", "values": {"exfoliation_energy_meV_per_Å2": 18.3, "exfoliation_energy_meV_per_atom": 63, "layer_band_gap_eV": 2.5, "layer_gap_is_direct": null, "layer_least_direct_gap_eV": 2.51, "layer_least_direct_gap_at": "a point 0.1 of the way from Γ to Y", "layer_band_gap_hse06_eV": 2.95, "layer_band_gap_with_spin_orbit_eV": 2.47, "layer_ionisation_energy_eV": 5.97, "layer_electron_affinity_eV": 3.47, "layer_magnetic_order": "none", "layer_thickness_between_outermost_nuclei_Å": 7.0, "layer_strain_when_freed_percent": {"least": -0.3, "greatest": 0.7}, "layer_spacing_in_the_crystal_Å": 6.97, "shortest_contact_between_layers_Å": 3.58}, "structure": {"free_layer": {"layer_group_in_its_standard_setting": "p2_1/b11", "cell": {"a": 6.624, "b": 10.489, "gamma": 90.0}, "columns": ["element", "x", "y", "height_Å"], "atoms": [["Sn", 0.2452, 0.4339, -0.957], ["Sn", 0.7452, 0.0661, -0.957], ["Sn", 0.2548, 0.9339, 0.957], ["Sn", 0.7548, 0.5661, 0.957], ["Si", 0.3895, 0.7783, -2.173], ["Si", 0.8895, 0.7217, -2.173], ["Si", 0.1105, 0.2783, 2.173], ["Si", 0.6105, 0.2217, 2.173], ["S", 0.1437, 0.7349, -3.502], ["S", 0.6437, 0.7651, -3.502], ["S", 0.3601, 0.9708, -1.518], ["S", 0.8601, 0.5292, -1.518], ["S", 0.3849, 0.6659, -0.426], ["S", 0.885, 0.8341, -0.426], ["S", 0.1151, 0.1659, 0.426], ["S", 0.6151, 0.3341, 0.426], ["S", 0.1399, 0.4708, 1.518], ["S", 0.6399, 0.0292, 1.518], ["S", 0.3563, 0.2349, 3.502], ["S", 0.8563, 0.2651, 3.502]], "relaxed_in": "r²SCAN+rVV10"}, "bulk_crystal": {"cell": {"a": 7.249, "b": 10.421, "c": 6.641, "beta": 105.9}, "sites": [["Sn", "4e", 0.134, 0.0671, 0.2861], ["Si", "4e", 0.3073, 0.7156, 0.4839], ["S", "4e", 0.0551, 0.6739, 0.9043], ["S", "4e", 0.2233, 0.5215, 0.4229], ["S", "4e", 0.4967, 0.7295, 0.7979]], "relaxed_in": "r²SCAN+rVV10", "starting_structure": "a calculated one from the Alexandria database"}}, "ground_state": {"method": "r²SCAN+rVV10", "program": "dft", "energy_above_hull_meV_per_atom": 0, "magnetic_order": "none"}, "notes_on_the_results": {"notes": ["The layer's gap comes out indirect, with its valence top at a point 0.2 of the way from Γ to Y and its conduction bottom at Γ, but by under 0.1 eV, too little for the method to settle.", "In HSE06, by the DFT code, at the same positions and without spin–orbit coupling, the layer's gap is 2.95 eV, direct or nearly so. The crystal's gap in HSE06 is 2.49 eV.", "In the DFT code's r²SCAN+rVV10, the layer's gap is 2.47 eV with spin–orbit coupling and 2.50 eV without.", "The shortest contact between the crystal's layers is Sn–S, which may be partly a chemical bond, unlike those in the van der Waals crystals of our tests."]}, "run_times": {"this_property": ["r²SCAN+rVV10 single point, 13 runs (20 atoms): from 7 s (48 k-points) to 14 s (12 k-points, cell with vacuum) on 16 vCPUs (AMD EPYC), summing to 2.1 min.", "r²SCAN+rVV10 single point (20 atoms, 6 k-points, cell with vacuum): 17 s on 4 vCPUs (AMD EPYC).", "r²SCAN+rVV10 relaxation in a fixed cell, 4 runs (20 atoms, 12 k-points, cell with vacuum): from 12 s (5 steps) to 25 s (6 steps) on 16 vCPUs (AMD EPYC), summing to 81 s.", "r²SCAN+rVV10 single point with band energies, 6 runs (20 atoms, cell with vacuum): from 13 s (12 k-points, bands at 12 k-points) to 25 s (12 k-points, bands at 34 k-points) on 16 vCPUs (AMD EPYC), summing to 1.7 min.", "HSE06 single point with band energies, 2 runs (20 atoms): 29 s (24 k-points, bands at 2 k-points) and 38 s (4 k-points, bands at 3 k-points, cell with vacuum) on 32 vCPUs (AMD EPYC).", "r²SCAN+rVV10+SOC single point with band energies (20 atoms, 6 k-points, bands at 17 k-points, cell with vacuum): 1.7 min on 16 vCPUs (AMD EPYC).", "Together these used 2.4 vCPU-hours."]}}